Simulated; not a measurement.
{"formula": "Rb3La2UTe6", "space_group": "C2/m", "property": "magnetic ordering temperature, exchange couplings and magnons", "method": {"name": "r²SCAN linear response, with a classical Monte Carlo", "program": "The DFT code and UppASD 6.0.2", "known_error": "Our tests had too few crystals with such spins to give its error."}, "notes": ["These values belong to the calculated collinear order, which may well not be the real one, and another order would have others.", "The spins are turned slightly, with all the electrons free to relax, and the energy is mapped on E = −Σ J e·e over pairs of unit vectors, so a positive J favours parallel spins.", "The response is on a k-mesh of 64 points, with 132 empty bands and a smearing of 0.05 eV.", "The Curie–Weiss temperature is much rougher than an ordering temperature, and can have the wrong sign where couplings compete.", "With the same couplings, quantum spins S would have mean-field and Curie–Weiss temperatures (S + 1)/S times as large as these classical ones.", "The remaining notes are on the crystal's structure and ground state.", "A partly filled 5f shell has several states in r²SCAN, and a calculation can end in one that is up to 0.1 eV per atom above the lowest, with another gap and another ranking of the magnetic orders.", "The ground state's moments on uranium are the spins alone, without the orbital moments that spin–orbit coupling brings. The real moments on uranium, and their order, may be quite different, or they may vanish.", "With moments on an open 5f shell, the gap in r²SCAN+rVV10 was typically one to two thirds of HSE06's in our tests, both without spin–orbit coupling, which may narrow them.", "With spin–orbit coupling a gap in r²SCAN+rVV10 is usually too narrow, so it needn't be nearer the real one than the gap without.", "r²SCAN+rVV10 can choose the wrong magnetic order, or give one to a crystal that really has none."], "caution": "Some of these results are doubtful; see the notes after them.", "values": {"curie_temperature_K": null}, "structure": {"cell": {"a": 8.113, "b": 14.053, "c": 8.847, "beta": 107.8}, "sites": [["Rb", "2a", 0, 0, 0], ["Rb", "4g", 0, 0.332, 0], ["La", "4h", 0, 0.1665, 0.5], ["U", "2d", 0, 0.5, 0.5], ["Te", "4i", 0.2406, 0, 0.7097], ["Te", "8j", 0.2344, 0.3353, 0.7091]], "relaxed_in": "r²SCAN+rVV10", "starting_structure": "a calculated one from the Alexandria database"}, "ground_state": {"method": "r²SCAN+rVV10", "program": "dft", "energy_above_hull_meV_per_atom": 0, "magnetic_order": "ferromagnetic", "kind_of_order_is_decided_in_this_method": false}, "notes_on_the_results": {"notes": ["Because of the f moments of U, none of the figures below is given as a value.", "In this calculation it is an insulator. Its spins are U 3.00 μB, with what they induce around them. Spin–orbit coupling is left out, and the functional describes the f moments of U badly, so what follows may be far from the truth.", "The chief couplings in meV, each with the first atom's number of such neighbours: U–U +0.02 (6 at 8.11 Å).", "All of one atom's couplings add up to: U +0.17 meV. The model fades them out between 7 and 14 Å, and each sum is of the faded ones, though the chief couplings are given whole.", "In the model this order is stable against every small turn, so no spiral, canting or other order lies lower.", "In a classical Monte Carlo (UppASD) it orders at 0.50 K, against 0.67 K in mean field. The order's stiffness depends on distant couplings, which fade out of the model between 7 and 14 Å, so the Monte Carlo's figure is rough. The Curie–Weiss temperature is +0.67 K for these classical spins.", "Magnons, by UppASD's linear spin-wave theory without anisotropy: their band is 0.17 meV wide, and the stiffness D of ħω = Dq² is 1.3 meV Å², the geometric mean of three principal values that run from 0.74 to 1.7. That is an exchange stiffness A of 0.00 pJ/m. But the long waves depend too much on distant couplings for that to be given as a value.", "In our tests this response put near neighbours' couplings up to about 4 meV too far in favour of the order that it started from. With couplings as weak as these, that can decide whether the order is stable, and raise its temperature and its magnons' energies and speeds.", "The remaining notes are on the crystal's structure and ground state.", "The magnetic order is undecided, since the lowest states are too close to rank with confidence.", "The gap depends on the order: in r²SCAN+rVV10 and on the same k-points, another state, with opposed spins and no net moment, has a gap that is 0.05 eV wider.", "The magnetic order is in doubt, since the runs that ranked the orders may have filled the orbitals differently."]}, "run_times": {"this_property": ["r²SCAN single point (12 atoms, 40 k-points, spin-polarised, light settings): 3.0 min on 4 vCPUs (Intel Xeon).", "r²SCAN single point with exchange couplings (12 atoms, 4×4×4 k-mesh, spin-polarised): 5.7 min on 32 vCPUs (Intel Xeon).", "UppASD, classical Heisenberg Monte Carlo temperature scan with the model's ground state and spin waves (1 spin and 10 couplings per cell, supercells of some thousands of spins): 23 s on 16 vCPUs (AMD EPYC).", "Together these used 3.3 vCPU-hours."]}}